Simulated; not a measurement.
{"formula": "La2Bi4O9", "space_group": "C2", "property": "electronic permittivity and Born charges", "method": {"name": "HSE06 perturbation theory, with the ions held, on the structure from r²SCAN", "program": "dft", "known_error": "In our tests of HSE06 on 19 crystals without moments, the electronic permittivity was typically 2% from the measured one, and at worst 35% too low."}, "notes": ["Those differ slightly, which adds to the error of any difference between the runs, and can by itself fail a check.", "The indices and the reflectance, at normal incidence, hold well below the gap and above the vibrations, and the polarisability is by Clausius and Mossotti's relation. A single permittivity is a mean over directions, and the single index and the reflectance follow from the mean electronic permittivity. The principal indices are listed lowest first, and the birefringence is their spread.", "Tensors have x along a and y in the plane of a and b, and a Born tensor is that of the atom at its site's listed position, with a row for each direction of the field. An element's sites are numbered in the structure's order.", "The structure's stability wasn't tested in HSE06.", "The values leave out spin–orbit coupling.", "The remaining notes are on the crystal's structure and ground state.", "The gap in r²SCAN is typically 20 to 30% too narrow, by our tests."], "caution": "Some of these results are doubtful; see the notes after them.", "values": {"electronic_permittivity": 5.16, "refractive_index": 2.27, "principal_refractive_indices": [2.235, 2.265, 2.311], "birefringence": 0.076, "reflectance_below_the_gap": 0.151, "electronic_polarisability_Å3_per_formula_unit": 35.1, "electronic_permittivity_tensor": [[5.0, 0, -0.04], [0, 5.13, 0], [-0.04, 0, 5.34]], "born_charges_e": [{"site": "La", "mean": 4.25, "tensor": [[4.67, 0.03, 0.17], [0.08, 4.04, 0.23], [0.15, 0.05, 4.03]]}, {"site": "Bi1", "mean": 4.03, "tensor": [[4.34, -0.51, -0.8], [-0.54, 3.93, -0.54], [-0.99, -0.63, 3.82]]}, {"site": "Bi2", "mean": 4.04, "tensor": [[3.37, 0.01, 0.6], [0.12, 3.9, -0.17], [0.8, -0.11, 4.84]]}, {"site": "O1", "mean": -3.09, "tensor": [[-2.77, 0, 0.21], [0, -3.18, 0], [0.08, 0, -3.33]]}, {"site": "O2", "mean": -2.89, "tensor": [[-2.22, -0.17, 0.38], [-0.23, -2.44, 0.7], [0.42, 0.91, -4.01]]}, {"site": "O3", "mean": -2.7, "tensor": [[-1.87, 0.08, -0.07], [0.11, -3.57, 0.13], [-0.09, 0.03, -2.67]]}, {"site": "O4", "mean": -2.6, "tensor": [[-3.54, 0.05, -0.28], [0.24, -2.04, 0.06], [-0.16, 0.12, -2.21]]}, {"site": "O5", "mean": -2.57, "tensor": [[-3.37, -0.06, -0.1], [-0.2, -2.22, 0.08], [-0.16, 0.06, -2.13]]}]}, "structure": {"cell": {"a": 18.259, "b": 4.041, "c": 6.92, "beta": 97.52}, "sites": [["La", "4c", 0.2437, 0, 0.751], ["Bi", "4c", 0.0774, 0.5328, 0.8745], ["Bi", "4c", 0.0857, 0.997, 0.347], ["O", "2a", 0, 0.9271, 0], ["O", "4c", 0.1024, 0.9452, 0.6813], ["O", "4c", 0.1066, 0.5106, 0.2102], ["O", "4c", 0.1959, 0.4992, 0.9106], ["O", "4c", 0.2016, 0.0071, 0.3874]], "relaxed_in": "r²SCAN", "starting_structure": "a calculated one from the Alexandria database"}, "ground_state": {"method": "r²SCAN", "program": "dft", "energy_above_hull_meV_per_atom": 58, "magnetic_order": "none"}, "notes_on_the_results": {"notes": ["The field's k-mesh was a little too coarse. So HSE06's response is corrected by two thirds of the change that r²SCAN shows from that mesh to a converged one, since HSE06's electronic permittivity changed by about that share in our tests. Uncorrected, the mean electronic permittivity is 5.12."]}, "run_times": {"this_property": ["HSE06 single point (15 atoms, 25 k-points): 18 s on 16 vCPUs (AMD EPYC).", "HSE06 DFPT permittivity and Born charges with their ground state (15 atoms, 25 k-points): 13 min on 16 vCPUs (AMD EPYC).", "r²SCAN DFPT permittivity and Born charges with their ground state (15 atoms, 25 k-points): 52 s on 16 vCPUs (AMD EPYC).", "r²SCAN DFPT permittivity and Born charges with their ground state (15 atoms, 80 k-points, further k-points of its own for the field's response): 96 s on 4 vCPUs (Intel Xeon 6975P-C).", "Together these used 3.9 vCPU-hours."]}}